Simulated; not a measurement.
{"formula": "HoCo3Cu2", "space_group": "P6/mmm", "property": "magnetic moments under pressure", "method": {"name": "r²SCAN, from cells of slightly less and more volume with the shape and atoms relaxed, at 0 K", "program": "our DFT code", "known_error": "In our tests of r²SCAN on three strongly magnetic metals, the net moment's fall with pressure was within 12% of the measured one in two of them, but three times too small in YFe₂, and in 29 crystals whose d ln m/d ln V was 1 or more, another meta-GGA found no magnetic order in half, and typically differed by a factor of two in the rest; none of those tests used our PAW files with 4f in the core."}, "notes": ["The remaining notes are on the crystal's structure and ground state.", "Ho is calculated as trivalent, with its 4f electrons held in the core, so their moment and levels are left out. Its PAW file is pslibrary's, regenerated with an added f projector that was set by agreement with VASP.", "r²SCAN puts the magnetic metals Cr, Fe and Co too low in energy beside many of their compounds, so one that has been made can seem unstable, most of all where that element is among its competing phases.", "r²SCAN can give a metal moments that are too large, or that the real one lacks, and can choose the wrong order."], "values": {"log_moment_slope_with_log_volume": 0.77, "hydrostatic_bulk_modulus_GPa": 131}, "structure": {"cell": {"a": 4.844, "c": 4.105}, "sites": [["Ho", "1a", 0, 0, 0], ["Co", "3g", 0.5, 0, 0.5], ["Cu", "2c", "1/3", "2/3", 0]], "relaxed_in": "r²SCAN", "starting_structure": "a calculated one from the Materials Project"}, "ground_state": {"method": "r²SCAN", "program": "our DFT code", "energy_above_hull_meV_per_atom": 46, "magnetic_order_without_4f_moments": "antiferromagnetic"}, "notes_on_the_results": {"notes": ["With 2% less and more volume (steps of 0.02 in ln V), and the shape and atoms relaxed, in the same magnetic order, the pressure changes by +2.75 and −2.49 GPa, which is a bulk modulus of 131 GPa. Each 1% of volume changes a by 0.31% and c by 0.38%.", "The integral of the spin density's size, which is 0.99 μB per atom, changes by −1.56% when squeezed and by +1.51% when stretched, so d ln m/d ln V is 0.77."]}, "run_times": {"this_property": ["Our DFT code, r²SCAN relaxation in a fixed cell, 7 runs (12 atoms, 600 k-points, spin-polarised, 1 step): 22 to 28 s each on 16 vCPUs (AMD EPYC), summing to 2.8 min."]}}